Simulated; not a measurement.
{"formula": "MgAg4Ga3", "space_group": "C2/m", "property": "electric field gradients and quadrupole couplings", "method": {"name": "r²SCAN", "program": "dft", "known_error": "In our tests on 74 crystals, 83 quadrupole couplings of various elements lay typically 10% from the measured ones, and within 25% four times in five, though small ones can be far off."}, "notes": ["The gradients are for atoms at rest. Vzz is the tensor's principal value of largest size. A coupling is the size of eQVzz/h, for the isotope's tabulated quadrupole moment Q (Stone, IAEA, INDC(NDS)-0833, 2021). A site's number counts its element's sites in the structure's order."], "caution": "Some of these results are doubtful; see the notes after them.", "values": {"sites": {"Mg": {"Vzz_1e21_V_per_m2": -0.55, "asymmetry": 0.25, "isotope": "25Mg", "quadrupole_coupling_size_MHz": 2.64, "highest_NQR_line_MHz": 0.781}, "Ag1": {"Vzz_1e21_V_per_m2": -1.28, "asymmetry": 0.3}, "Ag2": {"Vzz_1e21_V_per_m2": -0.97, "asymmetry": 0.79}, "Ga1": {"Vzz_1e21_V_per_m2": -4.13, "asymmetry": 0.85, "Vzz_axis": "at 28° to its shortest bond (to Ag)", "isotope": "69Ga", "quadrupole_coupling_size_MHz": 17.1, "highest_NQR_line_MHz": 9.51}, "Ga2": {"Vzz_1e21_V_per_m2": -4.85, "asymmetry": 0.34, "Vzz_axis": "along a", "isotope": "69Ga", "quadrupole_coupling_size_MHz": 20.1, "highest_NQR_line_MHz": 10.2}}}, "structure": {"cell": {"a": 18.782, "b": 3.042, "c": 5.018, "beta": 105.35}, "sites": [["Mg", "2a", 0, 0, 0], ["Ag", "4i", 0.1269, 0, 0.4536], ["Ag", "4i", 0.374, 0, 0.0495], ["Ga", "2d", 0, 0.5, 0.5], ["Ga", "4i", 0.2488, 0, 0.2476]], "relaxed_in": "r²SCAN", "starting_structure": "a calculated one from the Alexandria database"}, "ground_state": {"method": "r²SCAN", "program": "dft", "energy_above_hull_meV_per_atom": 58, "magnetic_order": "none"}, "notes_on_the_results": {"notes": ["By Löwdin's projections, Ga1's p orbital along the axis of Vzz holds 1.11 electrons, and the two across it 0.89 each on average; Ga2's p orbital along the axis of Vzz holds 0.95 electrons, and the two across it 0.67 each on average. These counts move charge from anions to cations, so they compare only between sites with like neighbours, and to about 0.03 electron. In our tests such counts followed large changes of a gradient, but not always those of about 10%.", "At Mg, Ag1 and Ag2, a coarser mesh of k-points may change the gradient by up to a quarter, or by 0.04 × 10²¹ V/m² where it is small.", "Where the asymmetry is near 1, Vzz's sign and axis say little."]}, "run_times": {"this_property": ["r²SCAN single point with electric field gradients, 2 runs (8 atoms): 20 s (1,620 k-points) and 40 s (3,240 k-points) on 16 vCPUs (AMD EPYC).", "r²SCAN single point (8 atoms, 720 k-points): 14 s on 16 vCPUs (AMD EPYC).", "Together these used 20 vCPU-minutes."]}}